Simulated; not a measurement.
{"formula": "Mg", "space_group": "Im-3m", "property": "plasma frequency and Fermi velocity", "method": {"name": "r²SCAN", "program": "The DFT code and BoltzTraP2 26.3.1", "known_error": "In our tests on 28 metals, its plasma frequencies missed the measured ones by 13% in the median and were mostly too high, most of all in the magnets Fe and FeSn, at 1.7 and 2.6 times the measured."}, "notes": ["BoltzTraP2 interpolated the bands from 286 irreducible k-points. The sums over the Fermi surface are at 300 K, without spin–orbit coupling. The plasma frequency is Drude's, unscreened. All electrons are taken to have one mean free path λ, which isn't calculated. Correlations that make electrons heavier are left out.", "The remaining notes are on the crystal's structure and ground state.", "A real form can lie above another if it is made at high pressure or temperature. DFT can also misrank two forms, as r²SCAN puts rutile above anatase, and hcp Co above bcc."], "values": {"plasma_frequency_eV": 8.24, "rms_fermi_velocity_1e5_m_per_s": 12.3, "resistivity_times_mean_free_path_1e-16_ohm_m2": 9.22}, "structure": {"cell": {"a": 3.558}, "sites": [["Mg", "2a", 0, 0, 0]], "relaxed_in": "r²SCAN", "starting_structure": "a calculated one from the Materials Project"}, "ground_state": {"method": "r²SCAN", "program": "dft", "energy_above_hull_meV_per_atom": 29, "magnetic_order": "none"}, "notes_on_the_results": {"notes": ["The remaining notes are on the crystal's structure and ground state.", "The crystal lies 29 meV per atom above another structure of this formula, a measured one (COD 9012001) in space group P6_3/mmc."]}, "run_times": {"this_property": ["r²SCAN single point with band energies, 3 runs (1 atom, 13×13×13 k-mesh): from 2 s (bands at 120 k-points) to 4 s (bands at 320 k-points) on 4 vCPUs, summing to 9 s.", "BoltzTraP2, band interpolation and Boltzmann transport, 2 runs (1 atom, 2 bands): 6 s (120 irreducible k-points) and 7 s (286 irreducible k-points) on 4 vCPUs (AMD EPYC).", "Together these used 88 vCPU-seconds."]}}